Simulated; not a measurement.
{"formula": "ZrTi4Ru5", "space_group": "P4/mmm", "property": "electric field gradients and quadrupole couplings", "method": {"name": "r²SCAN", "program": "dft", "known_error": "In our tests on 74 crystals, 83 quadrupole couplings of various elements lay typically 10% from the measured ones, and within 25% four times in five, though small ones can be far off."}, "notes": ["The gradients are for atoms at rest. Vzz is the tensor's principal value of largest size. A coupling is the size of eQVzz/h, for the isotope's tabulated quadrupole moment Q (Stone, IAEA, INDC(NDS)-0833, 2021). A site's number counts its element's sites in the structure's order."], "caution": "Some of these results are doubtful; see the notes after them.", "values": {"sites": {"Zr": {"Vzz_1e21_V_per_m2": -0.18, "asymmetry": 0.0, "isotope": "91Zr", "quadrupole_coupling_size_MHz": 0.769, "highest_NQR_line_MHz": 0.231}, "Ti1": {"Vzz_1e21_V_per_m2": -0.39, "asymmetry": 0.0, "Vzz_axis": "along c", "isotope": "49Ti", "quadrupole_coupling_size_MHz": 2.31, "highest_NQR_line_MHz": 0.495}, "Ti2": {"Vzz_1e21_V_per_m2": -0.11, "asymmetry": 0.0, "Vzz_axis": "along c", "isotope": "49Ti", "quadrupole_coupling_size_MHz": 0.635, "highest_NQR_line_MHz": 0.136}, "Ru1": {"Vzz_1e21_V_per_m2": -1.58, "asymmetry": 0.0, "isotope": "101Ru", "quadrupole_coupling_size_MHz": 17.5, "highest_NQR_line_MHz": 5.26}, "Ru2": {"Vzz_1e21_V_per_m2": 3.33, "asymmetry": 0.0, "isotope": "101Ru", "quadrupole_coupling_size_MHz": 37.1, "highest_NQR_line_MHz": 11.1}, "Ru3": {"Vzz_1e21_V_per_m2": -1.23, "asymmetry": 0.0, "isotope": "101Ru", "quadrupole_coupling_size_MHz": 13.7, "highest_NQR_line_MHz": 4.11}}}, "structure": {"cell": {"a": 3.103, "c": 15.573}, "sites": [["Zr", "1a", 0, 0, 0], ["Ti", "2g", 0, 0, 0.2061], ["Ti", "2g", 0, 0, 0.4021], ["Ru", "1d", 0.5, 0.5, 0.5], ["Ru", "2h", 0.5, 0.5, 0.1097], ["Ru", "2h", 0.5, 0.5, 0.3045]], "relaxed_in": "r²SCAN", "starting_structure": "a calculated one from the Alexandria database"}, "ground_state": {"method": "r²SCAN", "program": "dft", "energy_above_hull_meV_per_atom": 27, "magnetic_order": "none"}, "notes_on_the_results": {"notes": ["At Ti1, a coarser mesh of k-points changes the gradient by 5%.", "At Ti2, a coarser mesh of k-points changes the gradient by 23%.", "At Zr, Ru1, Ru2 and Ru3, a coarser mesh of k-points may change the gradient by up to a quarter, or by 0.04 × 10²¹ V/m² where it is small."]}, "run_times": {"this_property": ["r²SCAN single point with electric field gradients (10 atoms, 2,646 k-points): 20 s on 16 vCPUs (AMD EPYC).", "r²SCAN single point with electric field gradients (10 atoms, 1,200 k-points): 31 s on 4 vCPUs (AMD EPYC).", "Together these used 7.4 vCPU-minutes."]}}